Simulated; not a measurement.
{"formula": "FePt", "space_group": "C2/m", "property": "electric field gradients and quadrupole couplings", "method": {"name": "r²SCAN", "program": "dft", "known_error": "These runs use the DFT code's usual PAW data, as the ground state did."}, "notes": ["The gradients are for atoms at rest. Vzz is the tensor's principal value of largest size.", "Spin–orbit coupling is left out, which can move the gradients at and beside Pt. In our tests it moved some heavy elements' by next to nothing, and Bi's in Bi₂Se₃ by over half.", "We haven't compared a gradient at Pt with measurement, so the known error doesn't cover it.", "The gradients are those of the magnetic state, whose order, uneven filling of the orbitals or slight distortion can give a site a gradient or an asymmetry that the structure's symmetry forbids. Where it makes a site's atoms differ, the largest is given.", "The remaining notes are on the crystal's structure and ground state.", "r²SCAN puts the magnetic metals Cr, Fe and Co too low in energy beside many of their compounds, so one that has been made can seem unstable, most of all where that element is among its competing phases.", "r²SCAN can give a metal moments that are too large, or that the real one lacks, and can choose the wrong order."], "caution": "Some of these results are doubtful; see the notes after them.", "structure": {"cell": {"a": 8.945, "b": 2.727, "c": 4.655, "beta": 99.57}, "sites": [["Fe", "4i", 0.123, 0, 0.3547], ["Pt", "4i", 0.3759, 0, 0.1531]], "relaxed_in": "r²SCAN", "starting_structure": "a calculated one from the Alexandria database"}, "values": {"sites": {"Fe": {"Vzz_1e21_V_per_m2": 1.75, "asymmetry": 0.29}, "Pt": {"Vzz_1e21_V_per_m2": 4.22, "asymmetry": 0.9, "Vzz_axis": "at 84° to its shortest bond (to Fe)"}}}, "ground_state": {"method": "r²SCAN", "program": "dft", "energy_above_hull_meV_per_atom": 63, "magnetic_order": "ferromagnetic"}, "notes_on_the_results": {"notes": ["By Löwdin's projections in the DFT code, Pt's d orbitals hold 9.07 electrons, and dxy + dx²−y² − (dxz + dyz)/2 − dz² is −0.02, with z along the axis of Vzz. These counts move charge from anions to cations, so they compare only between sites with like neighbours, and to about 0.03 electron. A positive imbalance makes Vzz more positive, but uneven p orbitals, which aren't counted, often outweigh it.", "The gradient at Pt is what is left of large parts that cancel.", "At Fe, a coarser mesh of k-points may change the gradient by up to a quarter, or by 0.04 × 10²¹ V/m² where it is small.", "Where the asymmetry is near 1, Vzz's sign and axis say little.", "The remaining notes are on the crystal's structure and ground state.", "The crystal lies 63 meV per atom above another structure of this formula, a measured one (COD 1540807) in space group P4/mmm."]}, "run_times": {"this_property": ["r²SCAN single point with electric field gradients (4 atoms, 19,000 k-points, spin-polarised): 2.1 min on 16 vCPUs (Intel Xeon).", "r²SCAN single point with electric field gradients on a coarser k-mesh as a check (4 atoms, 7,290 k-points, spin-polarised): 57 s on 16 vCPUs (Intel Xeon).", "r²SCAN single point (4 atoms, 3,960 k-points, spin-polarised): 60 s on 16 vCPUs (AMD EPYC).", "Together these used 65 vCPU-minutes."]}}